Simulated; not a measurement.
{"formula": "TiAuZn", "space_group": "P-62m", "property": "a calculation that gave no result", "of": {"calculation": "magnetocrystalline anisotropy", "settings": {"functional": "r2SCAN", "self-consistent": false}}, "method": {"name": "magnetocrystalline anisotropy, for the crystal as relaxed in r²SCAN", "program": "dft"}, "notes": ["The remaining notes are on the crystal's structure and ground state.", "r²SCAN can give a metal moments that are too large, or that the real one lacks, and can choose the wrong order."], "caution": "The crystal's structure or ground state is in some doubt; see the notes after the results.", "structure": {"cell": {"a": 7.423, "c": 3.031}, "sites": [["Ti", "3f", 0.3751, 0, 0], ["Au", "1a", 0, 0, 0], ["Au", "2d", "1/3", "2/3", 0.5], ["Zn", "3g", 0.7083, 0, 0.5]], "relaxed_in": "r²SCAN", "starting_structure": "a calculated one, made by putting other elements into a structure from the Materials Project or the Crystallography Open Database and relaxing it with the learned potential PET-OMat"}, "ground_state": {"method": "r²SCAN", "program": "dft", "energy_above_hull_meV_per_atom": 13, "magnetic_order": "ferrimagnetic", "kind_of_order_is_decided_in_this_method": false}, "notes_on_the_results": {"notes": ["The anisotropy is not settled, since the spins' response to spin–orbit coupling could not be solved.", "The remaining notes are on the crystal's structure and ground state.", "The crystal lies 13 meV per atom above another structure of this formula, one built by analogy with a form of CeAuZn, in space group P6_3/mmc.", "The magnetic order is undecided, since most of the net moment is that of Ti spins, alone or in chains or layers, on which the other spins' couplings largely cancel, and no order was obtained that differs only in that these alternate."]}, "run_times": {"this_calculation": ["r²SCAN single point with force-theorem magnetic anisotropy, stopped by an error (9 atoms, 300 k-points, spin-polarised): 65 s on 16 vCPUs (AMD EPYC)."]}}